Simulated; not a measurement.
{"fragment": "Cu(CF2C(O)CHC(CF3)O)(hfac)", "formula": "CuC10H2O4F11", "abbreviations": {"hfac": "hexafluoroacetylacetonate, C5HO2F6"}, "face": "η₂-CuAl(001)", "about": "Part of a network of reactions for the thermal atomic layer deposition of CuAl on itself. The slab was cut from the crystal at rev-vdW-DF2's lattice (a = 12.064, b = 4.085, c = 6.914 Å), and is 11.3 Å thick, with its lowest 70% of atoms held and Al and Cu outermost. That cell is monoclinic, with β = 124.9°. In rev-vdW-DF2 it had the lowest surface energy of 43 endings of 6 low-index faces that aren't polar, each in its smallest cell, at chemical potentials midway between those of the film's equilibria with its two neighbouring solids. In rev-vdW-DF2's tests of this slab with Cl, CO and an adatom, a finer k-mesh than the energies' moved an energy of adsorption by up to 0.02 eV (1.6%), a wider cell (where the site was the same) by 0.01 eV (1.1%), and more held layers by 0.05 eV (3.6%), where the percentages are of those energies' mean size. The film is taken to be this form of the crystal, though it may grow in another, or be amorphous.", "method": "Plane-wave PAW DFT. rev-vdW-DF2 made the structures and vibrations, from starts that learned potentials proposed, and r²SCAN+rVV10, optB88-vdW and RPBE are single points on those structures. optB88-vdW is close kin to rev-vdW-DF2, so their agreement shows little, and RPBE has no dispersion, so it binds large fragments too weakly. A star marks what is adsorbed. Each fragment is alone in its cell on a clean face, where a film that grows is crowded and rough. Energies are electronic, with no zero-point energy unless they say so. The slab is Al72Cu66, with its lowest 96 atoms held, in a cell of 1.48 nm² by 30 Å, with a dipole correction. Its k-mesh is 2×2 shifted for structures and 3×3 shifted for energies, which are extrapolated from a Gaussian smearing of 0.2 eV. Each energy had a search for lower electronic states. rev-vdW-DF2's also tested for a magnet, and the other methods have spin only where it found one. Free molecules and solids were relaxed in rev-vdW-DF2 too, in cells and meshes of their own, and each method has one cutoff for them and the slab. Atoms count as bonded within 1.22 times the sum of their covalent radii plus 0.1 Å, and hollows of different stacking aren't told apart. Wavenumbers are with the slab held still, so by the reduced mass the stretch of a bond to one of its atoms is too low, by up to about half where that atom is much the lighter.", "search": "The learned potential PET-MAD relaxed 112 starts, which were made by docking it at random sites. It then tried 96 changes to the lowest. Another learned potential relaxed 144 more starts. DFT relaxed 5 of the proposed structures. Its state came from none of those searches' starts, but from a second search or a saddle's descent.", "known_errors": ["Against 9 binding energies of H, O and small molecules on Ru, Rh and Ir, derived from measurements, the mean absolute error was 0.33 eV (29% of the mean size) in rev-vdW-DF2, 0.49 (43%) in r²SCAN+rVV10, 0.33 (29%) in optB88-vdW and 0.29 (25%) in RPBE. In rev-vdW-DF2, all of them were too strong. RPBE's error is mostly that of NH₃ and two alkanes, which it binds too weakly or not at all. In rev-vdW-DF2, 7 differences between them of over 0.2 eV (0.61 on average) were 25% off, and 100% had the right sign. So rev-vdW-DF2 missed our pass mark (0.2 eV and 25%, with differences under 50% off and 85% right in sign). Trends between faces are barely tested. No measured case had a halogen, a precursor or a large ligand, or was on Mo or a compound.", "In all 26 whole reactions that were checked against tabulated enthalpies (of metal halides, carbonyls and RuO₄), all four methods put the way from the gaseous precursor to the film too far uphill, by a mean 1.6 to 1.9 eV a molecule (47% to 57% of the mean size). Their spread doesn't show this error, and how it's shared among the steps is unknown.", "A random 75 early fragments were searched again, about three times as hard and from another seed. In rev-vdW-DF2 that found a state over 0.1 eV lower (3% of a mean formation energy) in 6 of them, by at most 0.8 eV. The larger ones among them had had about 50 to 65 starts on PET-MAD, where later ones have 112."], "first_starts_that_became_something_else_on_PET-MAD": {"Cu(CF2C(O)CHC(CF3)O)2* + F*": 9, "Cu(CF3C(O)CHC(CF)O)(hfac)* + F*": 8, "Cu(CF3C(O)CHC(CF)O)* + hfac* + F*": 7, "Cu(CF2C(O)CHC(CF3)O)* + hfac*": 6, "others": 42}, "formation_energy_eV": {"reaction": "Cu(solid) + 4 H2O(g) + 10 CH4(g) + 11 HF(g) → Cu(CF2C(O)CHC(CF3)O)(hfac)* + 28.5 H2(g)", "rev-vdW-DF2": 14.97, "r²SCAN+rVV10": 16.18, "optB88-vdW": 13.86, "RPBE": 20.5, "range": "6.64 eV, 41% of their mean size (2.32 eV without RPBE)", "signs": "agree"}, "in_rev-vdW-DF2": {"bonded": "Cu to 2 Al and 2 Cu; O to 1 Al (×4)", "bonds_to_the_slab_Å": {"Cu1–Cu(s)": [2.4, 2.77], "Cu1–Al(s)": [2.45, 2.74], "O2–Al(s)": [1.81], "O7–Al(s)": [1.84], "O16–Al(s)": [1.8], "O21–Al(s)": [1.8]}, "own_bonds_Å": {"O2–C3": 1.33, "C3–C4": 1.39, "C4–C6": 1.39, "Cu1–O7": 2.16, "C6–O7": 1.35, "C6–C8": 1.5, "C8–F9": 1.37, "C8–F10": 1.36, "C8–F11": 1.35, "C3–C12": 1.5, "C12–F13": 1.36, "C12–F14": 1.35, "C12–F15": 1.39, "O16–C17": 1.31, "C17–C18": 1.43, "C18–C20": 1.38, "C20–O21": 1.3, "C20–C22": 1.54, "C22–F23": 1.34, "C22–F24": 1.38, "C22–F25": 1.35, "Cu1–C26": 2.08, "C17–C26": 1.46, "C26–F27": 1.37, "C26–F28": 1.38}, "bader_charge_e": -3.16, "bader_charges_e": {"Cu1": 0.18, "O2": -1.34, "C3": 0.63, "C4": 0.02, "C6": 0.59, "O7": -1.33, "C8": 1.72, "F9": -0.64, "F10": -0.62, "F11": -0.63, "C12": 1.7, "F13": -0.62, "F14": -0.63, "F15": -0.64, "O16": -1.32, "C17": 0.73, "C18": -0.03, "C20": 0.72, "O21": -1.34, "C22": 1.73, "F23": -0.63, "F24": -0.65, "F25": -0.62, "C26": 0.95, "F27": -0.63, "F28": -0.63}, "work_function_eV": {"clean": 4.1, "with_it": 4.97}, "d_band_centre_of_the_bonded_atoms_when_clean_eV": -3.66, "moment_of_the_cell_μB": 0.85, "largest_move_of_a_slab_atom_Å": 0.45, "poses_and_their_eV_above_it_on_the_structures_mesh": [["Cu to 2 Al and 2 Cu; O to 1 Al (×4)", 0.0], ["Cu to 3 Al and 2 Cu; O to 1 Al (×3); O to 2 Al", 0.42], ["Cu to 3 Al and 2 Cu; O to 1 Al (×3); C to 1 Al (×2)", 0.42]], "structure_Å": "Cu1 0.00 0.00 1.46; O2 0.97 -2.00 1.87; C3 1.78 -2.18 2.91; C4 2.51 -1.16 3.52; H5 3.02 -1.40 4.45; C6 2.58 0.14 3.06; O7 2.03 0.58 1.91; C8 3.27 1.23 3.85; F9 4.31 1.77 3.14; F10 2.42 2.26 4.11; F11 3.77 0.78 5.02; C12 1.81 -3.59 3.44; F13 0.56 -4.11 3.54; F14 2.41 -3.69 4.64; F15 2.49 -4.43 2.58; O16 -3.46 0.40 1.96; C17 -2.63 -0.33 2.66; C18 -2.89 -1.69 2.98; H19 -2.17 -2.18 3.64; C20 -4.03 -2.39 2.66; O21 -5.02 -2.01 1.90; C22 -4.21 -3.78 3.30; F23 -5.51 -4.11 3.40; F24 -3.62 -4.75 2.51; F25 -3.65 -3.88 4.51; C26 -1.35 0.28 3.03; F27 -1.41 1.63 3.26; F28 -0.74 -0.31 4.12; Cu(s) 0.67 -0.11 -1.23; Al(s) 0.62 -2.31 0.13; Al(s) -0.85 1.60 -0.18; Cu(s) -1.46 -0.85 -0.24; Al(s) 2.79 0.68 0.24; Al(s) -3.54 0.67 0.18; Al(s) -5.69 -2.20 0.24"}, "doubts": ["Some of these results are doubtful; see the notes after them."], "notes_on_the_results": {"doubts": ["In DFT 2 of its 5 starts didn't stay whole, and the lowest of those became Cu(CF3C(O)CHC(CF)O)(hfac)* + F*, so this minimum may be a high and short-lived one, whose energy is no guide to how strongly the face binds it."]}, "run_times": ["a search for a fragment's poses with the learned potential PET-MAD (166 atoms): 2,823 s on 16 vCPUs (AMD EPYC).", "relaxations with a learned potential, and not DFT (166 atoms): 38 s on one shared H100.", "rev-vdW-DF2 relaxation of a slab, 6 runs (138 to 166 atoms): 83 to 2,101 s each on 16 vCPUs (AMD EPYC, Intel Xeon).", "rev-vdW-DF2 single point on a slab, with a search for lower electronic states, 2 runs (138 atoms): 58 to 892 s each on 16 vCPUs (AMD EPYC, Intel Xeon).", "r²SCAN+rVV10 single point on a slab, with a search for lower electronic states (138 atoms): 311 s on 16 vCPUs (AMD EPYC).", "optB88-vdW single point on a slab, with a search for lower electronic states (138 atoms): 238 s on 16 vCPUs (Intel Xeon).", "RPBE single point on a slab, with a search for lower electronic states (138 atoms): 166 s on 16 vCPUs (Intel Xeon).", "rev-vdW-DF2 single point on a slab, with a search for lower electronic states (166 atoms): 1,140 s on 32 vCPUs (Intel Xeon).", "rev-vdW-DF2 force constants of an adsorbate by finite differences in the DFT code, 5 runs (166 atoms): 1,767 to 5,949 s each on 16 vCPUs (AMD EPYC, Intel Xeon).", "r²SCAN+rVV10 single point on a slab, with a search for lower electronic states (166 atoms): 449 s on 32 vCPUs (AMD EPYC).", "optB88-vdW single point on a slab, with a search for lower electronic states (166 atoms): 1,103 s on 32 vCPUs (Intel Xeon).", "RPBE single point on a slab, with a search for lower electronic states (166 atoms): 300 s on 32 vCPUs (AMD EPYC)."]}